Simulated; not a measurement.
{"formula": "RuBrCl6", "space_group": "C2/c", "property": "orbital make-up of the electronic states", "method": {"name": "r²SCAN+rVV10, with Löwdin's projections of the states", "program": "our DFT code", "known_error": "In our tests on 61 crystals, our DFT code and VASP agreed within 0.05 eV on a centre and 1 point on a share nine times in ten, but another choice of orbitals often changes a share by 10 to 60% of itself, and typically moves a centre by 0.1 eV, or by 0.3 for an early metal's d and 0.7 for a metal's p."}, "notes": ["Our DFT code projects the states on free atoms' orbitals, made orthogonal by Löwdin's method, and our own script averages over energy, so counts and shares are approximate.", "A shell's centre is the mean energy of the middle 80% of its filled states, over all its element's atoms, and its marks are the means around their 10% and 90% points. Its count includes its share of the bonds, so a formally empty shell has one too.", "Energies are from the valence-band top, and states are counted down to −12 eV, or −17 for Br 4p and Cl 3p. A shell may have gaps between its marks, so its centre is a mean and needn't be a level. Weight in a distant band can pull a mark far out, and the centre too.", "The shares of the highest filled and the lowest empty state are means over any states that are degenerate with them. Those within 0.3 eV can differ, since a flatter band nearby can outweigh that state.", "The rest of the states lies in shells that aren't named, such as most elements' outer s, or in no orbital, as between the atoms. Most metals' empty p shells aren't projected on, so their neighbours' counts and shares take in part of that weight.", "These states are calculated without spin–orbit coupling, which would split Br 4p.", "The remaining notes are on the crystal's structure and ground state.", "Without a U, the gap in r²SCAN+rVV10 of a compound with moments on an open d shell can be several times too narrow.", "r²SCAN+rVV10 can choose the wrong magnetic order, or give one to a crystal that really has none."], "caution": "The crystal's structure or ground state is in some doubt; see the notes after the results.", "values": {"filled_shells": {"Ru 4d": {"electrons_per_atom": 6.1, "centre_eV": -3.59, "lower_mark_eV": -4.9, "upper_mark_eV": -0.7}, "Br 4p": {"electrons_per_atom": 4.8, "centre_eV": -1.88, "lower_mark_eV": -5.7, "upper_mark_eV": -0.2}, "Cl 3p": {"electrons_per_atom": 5.2, "centre_eV": -2.18, "lower_mark_eV": -4.7, "upper_mark_eV": -0.4}}, "shares_within_0.3_eV_of_the_valence_band_top_percent": {"Cl 3p": 66, "Br 4p": 26, "Ru 4d": 8, "the rest": 1}, "shares_within_0.3_eV_of_the_conduction_band_bottom_percent": {"Ru 4d": 51, "Cl 3p": 45, "Br 4p": 4, "the rest": 1}, "shares_of_the_highest_filled_state_percent": {"Br 4p": 51, "Cl 3p": 42, "Ru 4d": 6, "the rest": 1}, "shares_of_the_lowest_empty_state_percent": {"Ru 4d": 48, "Cl 3p": 46, "Br 4p": 5, "the rest": 1}}, "structure": {"cell": {"a": 9.822, "b": 8.967, "c": 10.231, "beta": 101.3}, "sites": [["Ru", "4c", 0.25, 0.25, 0], ["Br", "4e", 0, 0.5026, 0.25], ["Cl", "8f", 0.0376, 0.1836, 0.0381], ["Cl", "8f", 0.1706, 0.4984, 0.9517], ["Cl", "8f", 0.1843, 0.1787, 0.7845]], "relaxed_in": "r²SCAN+rVV10", "starting_structure": "a calculated one from the Alexandria database"}, "ground_state": {"method": "r²SCAN+rVV10", "program": "our DFT code", "energy_above_hull_meV_per_atom": 42, "magnetic_order": "antiferromagnetic"}, "notes_on_the_results": {"notes": ["The remaining notes are on the crystal's structure and ground state.", "The ground state leaves out spin–orbit coupling, which is strong on Ru, and can change or remove the moments, and with them the order and any gap."]}, "run_times": {"this_property": ["Our DFT code, r²SCAN+rVV10 single point with density of states (32 atoms, 36 k-points, 252-point k-mesh for the density of states, spin-polarised): 4.6 min on 16 vCPUs (Intel Xeon)."]}}